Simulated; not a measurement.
{"formula": "K2MnF6", "space_group": "P6_3mc", "property": "lattice thermal conductivity", "of": {"temperature_K": 300}, "method": {"name": "the phonons' Boltzmann equation with three-phonon, four-phonon and isotope scattering but none by spins, and wave-like tunnelling between branches, on forces from r²SCAN+U", "program": "The DFT code, phono3py 4.13 and FourPhonon 1.3, with our own scripts for the force constants", "known_error": "In our tests near 300 K, some in PBEsol, crystals that were too anharmonic for this method or had imaginary modes came out at 0.3 to 4 times the measured value."}, "notes": ["The crystal is taken as perfectly ordered, and any mixing of its elements on one kind of site, as in a solid solution, would usually lower the conductivity, and greatly if their masses differ widely.", "The forces are those of the ferromagnetic state that was calculated, at 0 K. Heat that the spins carry is left out, and so is their scattering of phonons. That scattering would lower the lattice's part, above all where the spins are disordered. In our test at 300 K, MnF₂, MnO and MnTe, and NiO and Fe₂O₃ with a U, came out at 0.7 to 1.4 times their measured conductivities, but Cr₂O₃ at 3.4 times.", "An element's sites are numbered in the order in which the structure lists them.", "Wavevectors q are in the reciprocal axes of the conventional cell.", "The remaining notes are on the crystal's structure and ground state.", "In our tests on five chlorides and bromides, the gap in r²SCAN with a U was up to 1.5 eV too narrow. We have tested no fluoride, whose gap may be several eV too narrow.", "r²SCAN+U can choose the wrong magnetic order, or give one to a crystal that really has none."], "caution": "Some of these results are doubtful; see the notes after them.", "structure": {"cell": {"a": 5.679, "c": 9.236}, "sites": [["K", "2a", 0, 0, 0], ["K", "2b", "1/3", "2/3", 0.2271], ["Mn", "2b", "1/3", "2/3", 0.8443], ["F", "6c", 0.1794, 0.8206, 0.7362], ["F", "6c", 0.4825, 0.5175, 0.9592]], "relaxed_in": "r²SCAN+U (U = 1.7 eV on Mn)", "starting_structure": "a calculated one from the Materials Project"}, "values": {"conductivity_W_per_m_K": null}, "ground_state": {"method": "r²SCAN+U", "program": "dft", "energy_above_hull_meV_per_atom": 0, "magnetic_order": "ferromagnetic", "kind_of_order_is_decided_in_this_method": false}, "notes_on_the_results": {"notes": ["The conductivity isn't settled, since at 300 K the calculated widths of its phonons are on average 9.8% of their frequencies, and we trust this perturbation theory only up to 8%. Without four-phonon scattering, whose calculated rates are unsure once they are so high, the mean width would be 4.0%. The fitted force constants give no imaginary phonon.", "The solution itself came to 0.71 W/(m K), as a mean over directions. That and the figures below may be far off, and count as no values. In our tests, crystals that were too anharmonic mostly came out at 0.4 to 0.9 times their measured conductivities, but CuI at 4 times. The force constants were fitted to the forces in 78 randomly displaced supercells, with Born charges found by perturbation theory with PBEsol+U, on the crystal as relaxed in that, with a U of 3.9 eV on Mn.", "By direction, the solution came to 0.75 W/(m K) in the plane of a and b, and 0.63 along c.", "The heat capacity is 2.43 MJ/(m³ K). In displacements as large as classical thermal motion's, the cubic forces are 19% of the harmonic ones. The strongest bonds set that figure, which says little of a loosely held atom. Over all the modes, most of which carry little heat, the phonons' widths are on average 9.8% of their frequencies, and would be 4.0% without four-phonon scattering. Four-phonon collisions make 24% of the scattering of those that carry the heat.", "Half of the heat is carried by phonons below 40 cm⁻¹, and nine tenths below 112, in a spectrum that reaches 680 and whose widest gap runs from 346 to 503. Half is carried by free paths of over 5.8 nm, in modes that hold 0.82% of the heat capacity. Half is carried by phonons that are faster than 2.1 km/s, and half by those that live longer than 2.5 ps. These medians follow whichever modes still carry the heat, so more scattering can raise them.", "By frequency, in steps of 100 cm⁻¹ from zero, the shares of the heat are 88, 4, 2, 2, 0 and 1%, with 4% above 600. By branch, counted from the lowest at each wavevector, the first 6 carry 20, 24, 29, 5, 5 and 1%, and the other 48 together 15%.", "These are the 8 modes with the largest shares of the heat on this mesh of 405 wavevectors, each with its number of equivalent wavevectors, its frequency, speed and lifetime, and their joint share: branch 3 at q = (1/9, 0, 0), ×6, 30 cm⁻¹, 3.9 km/s, 6.9 ps, 9.6%; branch 3 at q = (1/9, 0, 1/5), ×12, 40 cm⁻¹, 3.6 km/s, 3.3 ps, 6.8%; branch 2 at q = (1/9, 0, 0), ×6, 17 cm⁻¹, 2.2 km/s, 9.0 ps, 4.1%; branch 3 at q = (0, 0, 1/5), ×2, 27 cm⁻¹, 3.7 km/s, 8.8 ps, 3.9%; branch 2 at q = (1/9, 0, 1/5), ×12, 23 cm⁻¹, 2.2 km/s, 4.6 ps, 3.4%; branch 1 at q = (1/9, 0, 1/5), ×12, 23 cm⁻¹, 2.1 km/s, 4.5 ps, 3.2%; branch 1 at q = (1/9, 0, 0), ×6, 16 cm⁻¹, 2.1 km/s, 7.3 ps, 2.9%; branch 5 at q = (1/9, 0, 2/5), ×12, 59 cm⁻¹, 3.2 km/s, 1.8 ps, 2.3%. The modes nearest Γ also stand for the longer waves that the mesh misses, so their shares, and those of the lowest frequencies, depend on the mesh. The four-phonon rates are sampled at random, so the lifetime and share of a mode that is scattered mostly that way can be far off.", "It would be 39% higher without four-phonon scattering, the same with one isotope of each element, and the same by relaxation times. Tunnelling between modes gives 34% of it, or 0.25 W/(m K), which is left out of the shares of the heat above. Our own correction for the longest sound waves, which phono3py's mesh samples poorly, gives 10% of the conductivity. In grains of 100 nm, whose walls scatter every phonon, it is 0.67 W/(m K), or 94% as much. That includes 0.25 W/(m K) of tunnelling, which was calculated again with the walls' scattering added to the modes' widths. Of the heat in those grains, tunnelling aside, half is carried below 43 cm⁻¹ and nine tenths below 140, and the lowest three branches carry 71%. With tunnelling, the conductivity within such a grain is 0.71 W/(m K) along a, 0.71 along b and 0.59 along c. Tunnelling isn't calculated again for the mean values without four-phonon scattering and with one isotope of each element, but is held at 0.25 W/(m K).", "By the fitted force constants, the lowest optical mode at Γ is 55 cm⁻¹, moving the atoms mostly perpendicular to c, with 56% of its kinetic energy on F (40% on F2 and 16% on F1), 24% on Mn and 20% on K (11% on K2); and the lowest mode of the waves that double the cell, at A, is 36 cm⁻¹, moving the atoms mostly perpendicular to c, with 49% of its kinetic energy on F (27% on F2 and 22% on F1), 29% on K (15% on K2 and 14% on K1) and 22% on Mn. Under 40 cm⁻¹ the fit can be off by tens of cm⁻¹, and can hide a weak instability. A mode can be low because its atoms are heavy, so these shares needn't show which atom is held most loosely.", "At 300 K its phonons are strongly damped. Heat then also shifts their frequencies, which is left out, and can change the value by a third or more.", "A separate calculation of its harmonic spectrum, by frozen waves, found no imaginary mode at its own wavevectors.", "The remaining notes are on the crystal's structure and ground state.", "The magnetic order is undecided, since the lowest states are too close to rank with confidence.", "The gap depends on the order: in r²SCAN+U and on the same k-points, another state, with opposed spins and no net moment, has a gap that is 0.07 eV wider."]}, "run_times": {"this_property": ["Drawing of randomly displaced supercells: 2 s on 4 vCPUs (Intel Xeon).", "r²SCAN+U single point, 82 runs (spin-polarised): from 13 s (90 atoms, 3 k-points) to 1.9 min (90 atoms, 6 k-points) on 16 vCPUs, summing to 37 min.", "PBEsol+U single point, 2 runs (18 atoms, spin-polarised): 11 s (48 k-points) and 28 s (196 k-points) on 4 vCPUs (AMD EPYC).", "PBEsol+U relaxation (18 atoms, 48 k-points, spin-polarised, 5 steps): 19 s on 4 vCPUs (AMD EPYC).", "PBEsol+U single point with band energies (18 atoms, 196 k-points, bands at 50 k-points, spin-polarised): 22 s on 16 vCPUs (AMD EPYC).", "PBEsol+U single point with band energies (18 atoms, 196 k-points, bands at 9 k-points, spin-polarised): 33 s on 4 vCPUs (AMD EPYC).", "PBEsol+U DFPT permittivity and Born charges with their ground state (18 atoms, 48 k-points, further k-points of its own for the field's response, spin-polarised): 32 s on 16 vCPUs (AMD EPYC).", "phono3py and FourPhonon, phonon Boltzmann transport with three-phonon scattering and randomly sampled four-phonon processes, after a fit of force constants to given forces (18 atoms, 405 three-phonon q-points): 3.1 min on 16 vCPUs (AMD EPYC).", "Together these used 11 vCPU-hours."]}}